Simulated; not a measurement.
{"formula": "PaO(PO4)", "space_group": "C2/c", "property": "electric field gradients and quadrupole couplings", "method": {"name": "r²SCAN", "program": "dft", "known_error": "In our tests on 74 crystals, 83 quadrupole couplings of various elements lay typically 10% from the measured ones, and within 25% four times in five, though small ones can be far off."}, "notes": ["The gradients are for atoms at rest. Vzz is the tensor's principal value of largest size. A coupling is the size of eQVzz/h, for the isotope's tabulated quadrupole moment Q (Stone, IAEA, INDC(NDS)-0833, 2021). A site's number counts its element's sites in the structure's order. The gradients are calculated with harder PAW data than usual, which can change the gradients at elements other than Pa by about a tenth.", "Spin–orbit coupling is left out, which can move the gradients at and beside Pa. In our tests it moved some heavy elements' by next to nothing, and Bi's in Bi₂Se₃ by over half.", "The remaining notes are on the crystal's structure and ground state.", "Few compounds of Pa have been made, so a missing competing phase is likelier than usual.", "Where empty 5f levels set the gap, that in r²SCAN can be far narrower than a hybrid functional's, and we haven't tested it against measurement.", "With spin–orbit coupling a gap in r²SCAN is usually too narrow, so it needn't be nearer the real one than the gap without."], "caution": "Some of these results are doubtful; see the notes after them.", "values": {"sites": {"Pa": {"Vzz_1e21_V_per_m2": 29.1, "asymmetry": 0.85, "Vzz_axis": "at 57° to its shortest bond (to O)"}, "P": {"Vzz_1e21_V_per_m2": 0.77, "asymmetry": 0.92}, "O1": {"Vzz_1e21_V_per_m2": 1.35, "asymmetry": 0.35, "isotope": "17O", "quadrupole_coupling_size_MHz": 0.833, "highest_NQR_line_MHz": 0.244}, "O2": {"Vzz_1e21_V_per_m2": 8.8, "asymmetry": 0.06, "isotope": "17O", "quadrupole_coupling_size_MHz": 5.45, "highest_NQR_line_MHz": 1.63}, "O3": {"Vzz_1e21_V_per_m2": 8.91, "asymmetry": 0.16, "isotope": "17O", "quadrupole_coupling_size_MHz": 5.51, "highest_NQR_line_MHz": 1.65}}}, "structure": {"cell": {"a": 8.031, "b": 7.887, "c": 8.065, "beta": 120.11}, "sites": [["Pa", "4a", 0, 0, 0], ["P", "4e", 0, 0.3775, 0.25], ["O", "4e", 0, 0.9309, 0.25], ["O", "8f", 0.0013, 0.2642, 0.0946], ["O", "8f", 0.1806, 0.4886, 0.3413]], "relaxed_in": "r²SCAN", "starting_structure": "a calculated one from the Alexandria database"}, "ground_state": {"method": "r²SCAN", "program": "dft", "energy_above_hull_meV_per_atom": 0, "magnetic_order": "none"}, "notes_on_the_results": {"notes": ["Where the asymmetry is near 1, Vzz's sign and axis say little.", "The remaining notes are on the crystal's structure and ground state.", "Only estimates put some other structures of this formula higher, so one may still be lower. They rest partly on a stored DFT result in the DFT code's r²SCAN+rVV10, shifted by a fit to the scale of the DFT code's r²SCAN, and partly on a structure that a learned potential relaxed, and DFT didn't."]}, "run_times": {"this_property": ["r²SCAN single point with electric field gradients (14 atoms, 175 k-points, 800 eV cutoff): 55 s on 4 vCPUs (AMD EPYC)."]}}